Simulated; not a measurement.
{"formula": "RbK2Gd(AsO4)2", "space_group": "P-3m1", "property": "effective masses", "method": {"name": "r²SCAN without spin–orbit coupling or phonons, as the bare bands' conductivity masses, averaged over each edge's carriers at 300 K", "program": "The DFT code and BoltzTraP2 26.3.1", "known_error": "We have no test on magnets or on bands as narrow as its holes', whose masses depend strongly on the functional, and whose real carriers often hop as small polarons."}, "notes": ["A carrier's mass is the harmonic mean over directions.", "The distance to the next band is the least at one k-point, among the states within 0.1 eV of the edge.", "A density-of-states mass is that of one band with both spins which would hold as many carriers.", "Spin–orbit coupling on its heavy atoms can change the masses markedly.", "The moments are held in their order, which a real crystal may have lost at 300 K. Another order, even of nearly the same energy, can halve or double a heavy mass.", "The remaining notes are on the crystal's structure and ground state.", "The gap in r²SCAN is typically 20 to 30% too narrow, by our tests.", "r²SCAN can choose the wrong magnetic order, or give one to a crystal that really has none."], "caution": "Some of these results are doubtful; see the notes after them.", "values": {"electron_mass_mₑ": 2.3, "electron_masses_by_direction_mₑ": {"in the ab plane": 2.2, "along c": 2.3}, "electron_density_of_states_mass_mₑ": 0.84, "effective_density_of_conduction_states_at_300_K_per_cm3": 1.9e+19, "conduction_bottom_at": "Γ", "distance_to_the_next_conduction_band_of_its_spin_eV": 1.07, "distance_to_the_conduction_bottom_of_the_other_spin_eV": 0.1, "hole_mass_mₑ": 5.3, "hole_masses_by_direction_mₑ": {"in the ab plane": 6.0, "along c": 4.3}, "hole_density_of_states_mass_mₑ": 3.8, "effective_density_of_valence_states_at_300_K_per_cm3": 1.9e+20, "valence_top_at": "K", "distance_to_the_next_valence_band_of_its_spin_eV": 0.08, "distance_to_the_valence_top_of_the_other_spin_eV": 0.07}, "structure": {"cell": {"a": 5.909, "c": 7.663}, "sites": [["Rb", "1a", 0, 0, 0], ["K", "2d", "1/3", "2/3", 0.3064], ["Gd", "1b", 0, 0, 0.5], ["As", "2d", "1/3", "2/3", 0.7601], ["O", "2d", "1/3", "2/3", 0.9749], ["O", "6i", 0.1795, 0.8205, 0.6743]], "relaxed_in": "r²SCAN", "starting_structure": "a calculated one from the Open Quantum Materials Database"}, "ground_state": {"method": "r²SCAN", "program": "dft", "energy_above_hull_meV_per_atom": 6, "magnetic_order": "ferromagnetic", "kind_of_order_is_decided_in_this_method": false}, "notes_on_the_results": {"notes": ["The conduction bottom may be gadolinium's empty 4f level, as it chiefly was in 13 of the 29 crystals with Gd and a gap over 4 eV whose edges we analysed. The electrons' masses then depend strongly on where that level falls, and in one repeat a second code's was nearly three times as heavy.", "The remaining notes are on the crystal's structure and ground state.", "The magnetic order is undecided, since the lowest states are too close to rank with confidence.", "The gap depends on the order: in r²SCAN and on the same k-points, another state, with opposed spins and no net moment, has a gap that is 0.08 eV wider."]}, "run_times": {"this_property": ["r²SCAN single point with band energies, 5 runs (14 atoms, 288 k-points, spin-polarised): from 9 s (bands at 38 k-points) to 71 s (bands at 320 k-points) on 16 vCPUs, summing to 3.2 min.", "BoltzTraP2, band interpolation and Boltzmann transport (14 atoms, 19 bands, 293 irreducible k-points): 10 s on 4 vCPUs (AMD EPYC).", "Together these used 51 vCPU-minutes."]}}